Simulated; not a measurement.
{"material": "β-Al₀.₂₅In₀.₅Ga₁.₂₅O₃/β-Al₀.₂₅In₀.₂₅Ga₁.₅O₃ on β-In₀.₅Ga₁.₅O₃(010)", "family": "junctions of β-Ga₂O₃'s alloys", "design": {"substrate": "beta-In0.5Ga1.5O3", "face": "010", "first": "beta-Al0.25In0.5Ga1.25O3", "second": "beta-Al0.25In0.25Ga1.5O3"}, "junction": "β-Al₀.₂₅In₀.₅Ga₁.₂₅O₃/β-Al₀.₂₅In₀.₂₅Ga₁.₅O₃ on β-In₀.₅Ga₁.₅O₃(010)", "structure": "β-gallia", "substrate": "β-In₀.₅Ga₁.₅O₃", "face": "(010)", "method": {"program": "dft", "version": "0.2.0 for most permittivities and relaxations of superlattices", "settings": "PAW at 520 eV. Each layer is relaxed in r²SCAN as a strained bulk crystal. Its band edges are those of a dielectric-dependent hybrid, which is PBE0 with its share of exact exchange set once to the inverse of the layer's electronic permittivity in r²SCAN. r²SCAN adds the shifts from a finer k-mesh and from spin–orbit coupling. The potentials at the atoms of an r²SCAN superlattice line up the two layers, whose middles are held while the interfaces relax, and the barriers are the mean of its two interfaces'."}, "check_against_measurements": {"summary": "The barrier for electrons was compared with 10 measured junctions of β-(Al,Ga)₂O₃ on β-Ga₂O₃ (Bhuiyan et al., 2020, 2021 and 2023; Wakabayashi et al., 2018), each a valence offset from photoemission plus measured gaps, with up to 52% Al, which was rounded to eighths. Its mean error was 0.07 eV in a value and 0.12 eV in a change between two junctions, but nine of the ten come from one laboratory and are uncertain by 0.15 to 0.2 eV, and four are on (100), which isn't offered here since its calculated value depends by up to 0.2 eV on where the alloy's cell is cut. The barrier for holes, on which the type of alignment rests, failed its check, and the face's effect, alloys with In or more Al, other substrates and the gaps are unchecked.", "properties": {"barrier for electrons": {"bar": "met", "least_change_taken_as_resolved": "0.2 eV"}}, "failed": {"barrier for holes": "an error in a change of 0.133 eV, against a bar of 0.06 and 0.125 for predicting no change"}}, "warnings": "An alloy is one small ordered cell, the interfaces are undoped, and the atoms don't vibrate. Whether a layer could be grown, or would relax its strain, separate or take another structure, is untested.", "definitions": "The barrier for electrons is the second layer's conduction edge less the first's, and that for holes is the first's valence edge less the second's. Of the four methods, the last is the result, and the only one that the check against measurements speaks of. The substrate only sets the lattice in the plane. Strain is positive under tension, against a lattice that in an alloy is interpolated linearly between calculated ones.", "barriers_from_the_first_layer_into_the_second_eV": {"r²SCAN": {"electrons": 0.15, "holes": 0.048}, "HSE06": {"electrons": 0.162, "holes": 0.057}, "dielectric-dependent hybrid": {"electrons": 0.164, "holes": 0.059}, "that hybrid with spin–orbit coupling": {"electrons": 0.164, "holes": 0.058}}, "calculated_alignment": "between straddling and staggered, as one barrier is under 0.1 eV", "layers": [{"material": "β-Al₀.₂₅In₀.₅Ga₁.₂₅O₃", "is_an_ordered_model_of_an_alloy": true, "strains_along_the_cell_vectors_in_the_plane_percent": [0.41, 0.45], "principal_strains_in_the_plane_percent": [0.4, 0.47], "strain_along_the_growth_percent": -0.23, "mean_bonds_A": {"In–O": 2.15, "Al–O": 1.979, "Ga–O": 2.029, "Ga–O in tetrahedra": 1.852}, "electronic_permittivity_r2scan": 3.74, "share_of_exact_exchange": 0.267, "orbitals_of_the_edges_r2scan": {"valence": {"O 2p": 0.985, "Ga 3d": 0.01}, "conduction": {"O 2s": 0.288, "O 2p": 0.052, "In 5s": 0.214, "In 5p": 0.006, "Al 3s": 0.042, "Ga 4s": 0.388, "Ga 4p": 0.01}}, "gap_eV": {"r²SCAN": 2.548, "HSE06": 3.636, "dielectric-dependent hybrid": 4.518, "that hybrid with spin–orbit coupling": 4.519}, "structure_before_relaxing_A": {"symbols": ["O", "O", "O", "O", "O", "O", "O", "O", "O", "O", "O", "O", "In", "In", "Al", "Ga", "Ga", "Ga", "Ga", "Ga"], "cell": [[5.914, 0.0, 0.0], [-2.803659, 12.302578, 0.0], [0.0, 0.0, 3.108937]], "positions": [[0.187936, 2.029925, 0.0], [2.844549, 2.128346, 0.0], [0.129283, 6.102079, 0.0], [2.981058, 6.200499, 0.0], [0.265792, 10.174232, 0.0], [2.922405, 10.272652, 0.0], [4.382887, 0.04921, 1.554468], [1.667622, 4.022943, 1.554468], [4.324234, 4.121364, 1.554468], [-1.213893, 8.181214, 1.554468], [1.44272, 8.279635, 1.554468], [-1.272546, 12.253367, 1.554468], [3.10376, 4.182876, 0.0], [0.006581, 8.119701, 0.0], [1.408411, 1.968412, 1.554468], [1.70193, 10.334165, 1.554468], [4.449301, 1.107232, 0.0], [-1.33896, 11.195346, 0.0], [0.06287, 5.044057, 1.554468], [3.047471, 7.258521, 1.554468]]}, "structure_after_relaxing_A": {"symbols": ["O", "O", "O", "O", "O", "O", "O", "O", "O", "O", "O", "O", "In", "In", "Al", "Ga", "Ga", "Ga", "Ga", "Ga"], "cell": [[5.914, 0.0, 0.0], [-2.803659, 12.302578, 0.0], [0.0, 0.0, 3.109696]], "positions": [[0.225252, 1.867802, 0.0], [2.761828, 1.968154, 0.0], [0.148967, 5.954743, 0.0], [2.953578, 6.304164, 0.0], [0.316066, 10.336573, 0.0], [2.955836, 10.439914, 0.0], [4.401917, 0.104339, 1.554848], [1.515553, 3.806709, 1.554848], [4.399503, 4.034664, 1.554848], [-1.303575, 8.216495, 1.554848], [1.570042, 8.427508, 1.554848], [-1.285471, 12.293834, 1.554848], [3.012826, 4.142817, 0.0], [0.075852, 8.142315, 0.0], [1.360872, 1.838359, 1.554848], [1.760823, 10.490579, 1.554848], [4.443711, 1.102043, 0.0], [-1.306422, 11.29487, 0.0], [0.045101, 4.950078, 1.554848], [3.051153, 7.309822, 1.554848]]}}, {"material": "β-Al₀.₂₅In₀.₂₅Ga₁.₅O₃", "is_an_ordered_model_of_an_alloy": true, "strains_along_the_cell_vectors_in_the_plane_percent": [1.3, 1.92], "principal_strains_in_the_plane_percent": [1.15, 2.29], "strain_along_the_growth_percent": -1.12, "mean_bonds_A": {"In–O": 2.155, "Ga–O": 2.024, "Al–O": 1.963, "Ga–O in tetrahedra": 1.857}, "electronic_permittivity_r2scan": 3.74, "share_of_exact_exchange": 0.267, "orbitals_of_the_edges_r2scan": {"valence": {"O 2p": 0.981, "Ga 4p": 0.008, "Ga 3d": 0.005}, "conduction": {"O 2s": 0.295, "O 2p": 0.036, "In 5s": 0.125, "Ga 4s": 0.486, "Ga 4p": 0.019, "Al 3s": 0.038}}, "gap_eV": {"r²SCAN": 2.745, "HSE06": 3.854, "dielectric-dependent hybrid": 4.741, "that hybrid with spin–orbit coupling": 4.742}, "structure_before_relaxing_A": {"symbols": ["O", "O", "O", "O", "O", "O", "O", "O", "O", "O", "O", "O", "In", "Ga", "Ga", "Al", "Ga", "Ga", "Ga", "Ga"], "cell": [[5.914, 0.0, 0.0], [-2.803659, 12.302578, 0.0], [0.0, 0.0, 3.03878]], "positions": [[0.187936, 2.029925, 0.0], [2.844549, 2.128346, 0.0], [0.129283, 6.102079, 0.0], [2.981058, 6.200499, 0.0], [0.265792, 10.174232, 0.0], [2.922405, 10.272652, 0.0], [4.382887, 0.04921, 1.51939], [1.667622, 4.022943, 1.51939], [4.324234, 4.121364, 1.51939], [-1.213893, 8.181214, 1.51939], [1.44272, 8.279635, 1.51939], [-1.272546, 12.253367, 1.51939], [3.10376, 4.182876, 0.0], [0.006581, 8.119701, 0.0], [1.408411, 1.968412, 1.51939], [1.70193, 10.334165, 1.51939], [4.449301, 1.107232, 0.0], [-1.33896, 11.195346, 0.0], [0.06287, 5.044057, 1.51939], [3.047471, 7.258521, 1.51939]]}, "structure_after_relaxing_A": {"symbols": ["O", "O", "O", "O", "O", "O", "O", "O", "O", "O", "O", "O", "In", "Ga", "Ga", "Al", "Ga", "Ga", "Ga", "Ga"], "cell": [[5.914, 0.0, 0.0], [-2.803659, 12.302578, 0.0], [0.0, 0.0, 3.035602]], "positions": [[0.132374, 1.835115, 0.0], [2.791854, 1.980567, 0.0], [0.20865, 6.203839, 0.0], [3.035884, 6.395591, 0.0], [0.291103, 10.195496, 0.0], [2.849603, 10.318465, 0.0], [4.351171, -0.073901, 1.517801], [1.538048, 3.946707, 1.517801], [4.487206, 4.167264, 1.517801], [-1.146416, 8.24145, 1.517801], [1.493171, 8.420235, 1.517801], [-1.312743, 12.15753, 1.517801], [3.066763, 4.214257, 0.0], [0.080956, 8.182287, 0.0], [1.347241, 1.810508, 1.517801], [1.670186, 10.359731, 1.517801], [4.395959, 0.972826, 0.0], [-1.378484, 11.113685, 0.0], [0.099651, 5.149819, 1.517801], [3.101234, 7.434306, 1.517801]]}}], "superlattice": {"thicknesses_A": {"β-Al₀.₂₅In₀.₂₅Ga₁.₅O₃": 10.6, "β-Al₀.₂₅In₀.₅Ga₁.₂₅O₃": 10.9}, "atoms_held": [2, 5, 9, 12, 16, 19, 22, 25, 29, 32, 36, 39, 44, 47, 50, 53, 58, 61, 64, 67, 71, 74, 78, 81, 85, 88, 93, 96, 100, 103, 107, 110, 113, 116, 121, 124, 127, 130, 135, 138], "structure_before_relaxing_A": {"symbols": ["O", "O", "O", "O", "O", "O", "O", "O", "O", "O", "O", "O", "O", "O", "O", "O", "O", "O", "O", "O", "O", "O", "O", "O", "O", "O", "O", "O", "O", "O", "O", "O", "O", "O", "O", "O", "O", "O", "O", "O", "O", "O", "In", "In", "In", "In", "Ga", "Ga", "Ga", "Ga", "Ga", "Ga", "Al", "Al", "Al", "Al", "Ga", "Ga", "Ga", "Ga", "Ga", "Ga", "Ga", "Ga", "Ga", "Ga", "Ga", "Ga", "Ga", "Ga", "O", "O", "O", "O", "O", "O", "O", "O", "O", "O", "O", "O", "O", "O", "O", "O", "O", "O", "O", "O", "O", "O", "O", "O", "O", "O", "O", "O", "O", "O", "O", "O", "O", "O", "O", "O", "O", "O", "O", "O", "O", "O", "In", "In", "In", "In", "In", "In", "In", "Al", "Al", "Al", "Al", "Ga", "Ga", "Ga", "Ga", "Ga", "Ga", "Ga", "Ga", "Ga", "Ga", "Ga", "Ga", "Ga", "Ga", "Ga", "Ga", "Ga"], "cell": [[5.914, 0.0, 0.0], [-2.803659, 12.302578, 0.0], [0.0, 0.0, 21.508543]], "positions": [[0.132374, 1.835115, 0.0], [0.132374, 1.835115, 3.035602], [0.132374, 1.835115, 6.071204], [0.132374, 1.835115, 9.106806], [2.791854, 1.980567, 3.035602], [2.791854, 1.980567, 6.071204], [2.791854, 1.980567, 9.106806], [0.20865, 6.203839, 0.0], [0.20865, 6.203839, 3.035602], [0.20865, 6.203839, 6.071204], [0.20865, 6.203839, 9.106806], [3.035884, 6.395591, 3.035602], [3.035884, 6.395591, 6.071204], [3.035884, 6.395591, 9.106806], [0.291103, 10.195496, 0.0], [0.291103, 10.195496, 3.035602], [0.291103, 10.195496, 6.071204], [0.291103, 10.195496, 9.106806], [2.849603, 10.318465, 3.035602], [2.849603, 10.318465, 6.071204], [2.849603, 10.318465, 9.106806], [1.547512, 12.228677, 1.517801], [1.547512, 12.228677, 4.553403], [1.547512, 12.228677, 7.589005], [1.538048, 3.946707, 1.517801], [1.538048, 3.946707, 4.553403], [1.538048, 3.946707, 7.589005], [1.538048, 3.946707, 10.624607], [4.487206, 4.167264, 1.517801], [4.487206, 4.167264, 4.553403], [4.487206, 4.167264, 7.589005], [-1.146416, 8.24145, 1.517801], [-1.146416, 8.24145, 4.553403], [-1.146416, 8.24145, 7.589005], [-1.146416, 8.24145, 10.624607], [1.493171, 8.420235, 1.517801], [1.493171, 8.420235, 4.553403], [1.493171, 8.420235, 7.589005], [-1.312743, 12.15753, 1.517801], [-1.312743, 12.15753, 4.553403], [-1.312743, 12.15753, 7.589005], [-1.312743, 12.15753, 10.624607], [3.066763, 4.214257, 0.0], [3.066763, 4.214257, 3.035602], [3.066763, 4.214257, 6.071204], [3.066763, 4.214257, 9.106806], [0.080956, 8.182287, 3.035602], [0.080956, 8.182287, 6.071204], [0.080956, 8.182287, 9.106806], [1.347241, 1.810508, 1.517801], [1.347241, 1.810508, 4.553403], [1.347241, 1.810508, 7.589005], [1.670186, 10.359731, 1.517801], [1.670186, 10.359731, 4.553403], [1.670186, 10.359731, 7.589005], [1.670186, 10.359731, 10.624607], [4.395959, 0.972826, 0.0], [4.395959, 0.972826, 3.035602], [4.395959, 0.972826, 6.071204], [4.395959, 0.972826, 9.106806], [-1.378484, 11.113685, 3.035602], [-1.378484, 11.113685, 6.071204], [-1.378484, 11.113685, 9.106806], [0.099651, 5.149819, 1.517801], [0.099651, 5.149819, 4.553403], [0.099651, 5.149819, 7.589005], [3.101234, 7.434306, 1.517801], [3.101234, 7.434306, 4.553403], [3.101234, 7.434306, 7.589005], [3.101234, 7.434306, 10.624607], [0.225252, 1.867802, 12.179455], [0.225252, 1.867802, 15.289151], [0.225252, 1.867802, 18.398847], [2.761828, 1.968154, 12.179455], [2.761828, 1.968154, 15.289151], [2.761828, 1.968154, 18.398847], [2.761828, 1.968154, 0.0], [0.148967, 5.954743, 12.179455], [0.148967, 5.954743, 15.289151], [0.148967, 5.954743, 18.398847], [2.953578, 6.304164, 12.179455], [2.953578, 6.304164, 15.289151], [2.953578, 6.304164, 18.398847], [2.953578, 6.304164, 0.0], [0.316066, 10.336573, 12.179455], [0.316066, 10.336573, 15.289151], [0.316066, 10.336573, 18.398847], [2.955836, 10.439914, 12.179455], [2.955836, 10.439914, 15.289151], [2.955836, 10.439914, 18.398847], [2.955836, 10.439914, 0.0], [4.401917, 0.104339, 10.624607], [4.401917, 0.104339, 13.734303], [4.401917, 0.104339, 16.843999], [4.401917, 0.104339, 19.953695], [1.515553, 3.806709, 13.734303], [1.515553, 3.806709, 16.843999], [1.515553, 3.806709, 19.953695], [4.399503, 4.034664, 10.624607], [4.399503, 4.034664, 13.734303], [4.399503, 4.034664, 16.843999], [4.399503, 4.034664, 19.953695], [-1.303575, 8.216495, 13.734303], [-1.303575, 8.216495, 16.843999], [-1.303575, 8.216495, 19.953695], [1.570042, 8.427508, 10.624607], [1.570042, 8.427508, 13.734303], [1.570042, 8.427508, 16.843999], [1.570042, 8.427508, 19.953695], [-1.285471, 12.293834, 13.734303], [-1.285471, 12.293834, 16.843999], [-1.285471, 12.293834, 19.953695], [3.012826, 4.142817, 12.179455], [3.012826, 4.142817, 15.289151], [3.012826, 4.142817, 18.398847], [0.075852, 8.142315, 12.179455], [0.075852, 8.142315, 15.289151], [0.075852, 8.142315, 18.398847], [0.075852, 8.142315, 0.0], [1.360872, 1.838359, 10.624607], [1.360872, 1.838359, 13.734303], [1.360872, 1.838359, 16.843999], [1.360872, 1.838359, 19.953695], [1.760823, 10.490579, 13.734303], [1.760823, 10.490579, 16.843999], [1.760823, 10.490579, 19.953695], [4.443711, 1.102043, 12.179455], [4.443711, 1.102043, 15.289151], [4.443711, 1.102043, 18.398847], [-1.306422, 11.29487, 12.179455], [-1.306422, 11.29487, 15.289151], [-1.306422, 11.29487, 18.398847], [-1.306422, 11.29487, 0.0], [0.045101, 4.950078, 10.624607], [0.045101, 4.950078, 13.734303], [0.045101, 4.950078, 16.843999], [0.045101, 4.950078, 19.953695], [3.051153, 7.309822, 13.734303], [3.051153, 7.309822, 16.843999], [3.051153, 7.309822, 19.953695]]}, "structure_after_relaxing_A": {"symbols": ["O", "O", "O", "O", "O", "O", "O", "O", "O", "O", "O", "O", "O", "O", "O", "O", "O", "O", "O", "O", "O", "O", "O", "O", "O", "O", "O", "O", "O", "O", "O", "O", "O", "O", "O", "O", "O", "O", "O", "O", "O", "O", "In", "In", "In", "In", "Ga", "Ga", "Ga", "Ga", "Ga", "Ga", "Al", "Al", "Al", "Al", "Ga", "Ga", "Ga", "Ga", "Ga", "Ga", "Ga", "Ga", "Ga", "Ga", "Ga", "Ga", "Ga", "Ga", "O", "O", "O", "O", "O", "O", "O", "O", "O", "O", "O", "O", "O", "O", "O", "O", "O", "O", "O", "O", "O", "O", "O", "O", "O", "O", "O", "O", "O", "O", "O", "O", "O", "O", "O", "O", "O", "O", "O", "O", "O", "O", "In", "In", "In", "In", "In", "In", "In", "Al", "Al", "Al", "Al", "Ga", "Ga", "Ga", "Ga", "Ga", "Ga", "Ga", "Ga", "Ga", "Ga", "Ga", "Ga", "Ga", "Ga", "Ga", "Ga", "Ga"], "cell": [[5.914, 0.0, 0.0], [-2.803659, 12.302578, 0.0], [0.0, 0.0, 21.508543]], "positions": [[0.183017, 1.853003, -0.091179], [0.135174, 1.856084, 3.030149], [0.132374, 1.835115, 6.071204], [0.172885, 1.840882, 9.179165], [2.793437, 1.978171, 3.046851], [2.791854, 1.980567, 6.071204], [2.782416, 1.970595, 9.15635], [0.179158, 5.996023, -0.063887], [0.190768, 6.174019, 3.005345], [0.20865, 6.203839, 6.071204], [0.197925, 6.163493, 9.150349], [3.002337, 6.348176, 3.066822], [3.035884, 6.395591, 6.071204], [3.001296, 6.342207, 9.091062], [0.326496, 10.3161, 0.030727], [0.296985, 10.216082, 3.040704], [0.291103, 10.195496, 6.071204], [0.293292, 10.2269, 9.107646], [2.850589, 10.364001, 3.04451], [2.849603, 10.318465, 6.071204], [2.85932, 10.387144, 9.111397], [1.578041, 12.292171, 1.497619], [1.547512, 12.228677, 4.553403], [1.555459, 12.257732, 7.605804], [1.534611, 3.898963, 1.514037], [1.538048, 3.946707, 4.553403], [1.531748, 3.938265, 7.589653], [1.517895, 3.842621, 10.640256], [4.452807, 4.09699, 1.497429], [4.487206, 4.167264, 4.553403], [4.485721, 4.158823, 7.596583], [-1.224791, 8.24462, 1.664266], [-1.146416, 8.24145, 4.553403], [-1.145689, 8.219111, 7.572703], [-1.217673, 8.235424, 10.487654], [1.535943, 8.447646, 1.605686], [1.493171, 8.420235, 4.553403], [1.498192, 8.424969, 7.597466], [-1.296821, 12.203137, 1.525292], [-1.312743, 12.15753, 4.553403], [-1.308919, 12.17068, 7.584773], [-1.294116, 12.256551, 10.632325], [3.030275, 4.175385, -0.02438], [3.06319, 4.179499, 3.040568], [3.066763, 4.214257, 6.071204], [3.053656, 4.17203, 9.111847], [0.087399, 8.189161, 3.074977], [0.080956, 8.182287, 6.071204], [0.086575, 8.195195, 9.067893], [1.336211, 1.824691, 1.487894], [1.347241, 1.810508, 4.553403], [1.337351, 1.812328, 7.60926], [1.698921, 10.424346, 1.527966], [1.670186, 10.359731, 4.553403], [1.678982, 10.389462, 7.601747], [1.704552, 10.430333, 10.631479], [4.42195, 1.043234, -0.026906], [4.402576, 0.988421, 3.042743], [4.395959, 0.972826, 6.071204], [4.418418, 1.008966, 9.129337], [-1.36958, 11.131906, 3.02771], [-1.378484, 11.113685, 6.071204], [-1.36286, 11.170586, 9.132831], [0.072955, 5.058697, 1.522916], [0.099651, 5.149819, 4.553403], [0.096041, 5.148564, 7.599], [3.075954, 7.388894, 1.55875], [3.101234, 7.434306, 4.553403], [3.099235, 7.417028, 7.595356], [3.077261, 7.387652, 10.600331], [0.213501, 1.841051, 12.192126], [0.225252, 1.867802, 15.289151], [0.224574, 1.861568, 18.387546], [2.763728, 1.965344, 12.169298], [2.761828, 1.968154, 15.289151], [2.759949, 1.96063, 18.397218], [2.776601, 1.971394, -0.067671], [0.187094, 5.984511, 12.216169], [0.148967, 5.954743, 15.289151], [0.158249, 5.964361, 18.383118], [2.996086, 6.362802, 12.15317], [2.953578, 6.304164, 15.289151], [2.966808, 6.313734, 18.405015], [3.000222, 6.362298, 0.011238], [0.321676, 10.321578, 12.128577], [0.316066, 10.336573, 15.289151], [0.319694, 10.328233, 18.386376], [2.922585, 10.398167, 12.123751], [2.955836, 10.439914, 15.289151], [2.961351, 10.419762, 18.391732], [2.917341, 10.382194, 0.038555], [4.378779, -0.012759, 10.660323], [4.397768, 0.084712, 13.74117], [4.401917, 0.104339, 16.843999], [4.393904, 0.060731, 19.926687], [1.519034, 3.802317, 13.729483], [1.515553, 3.806709, 16.843999], [1.523075, 3.811025, 19.938845], [4.439674, 4.105064, 10.65681], [4.397051, 4.045981, 13.734838], [4.399503, 4.034664, 16.843999], [4.40483, 4.053075, 19.93016], [-1.294656, 8.238647, 13.714276], [-1.303575, 8.216495, 16.843999], [-1.302717, 8.265355, 19.967116], [1.540527, 8.455763, 10.551185], [1.565747, 8.431792, 13.725149], [1.570042, 8.427508, 16.843999], [1.564066, 8.428134, 19.953352], [-1.292075, 12.274176, 13.722132], [-1.285471, 12.293834, 16.843999], [-1.293438, 12.260403, 19.948002], [3.018484, 4.173461, 12.178991], [3.012826, 4.142817, 15.289151], [3.01118, 4.148642, 18.391108], [0.074465, 8.139896, 12.135758], [0.075852, 8.142315, 15.289151], [0.072321, 8.142534, 18.402753], [0.072579, 8.140367, 0.026509], [1.368355, 1.821505, 10.670009], [1.356766, 1.828045, 13.733741], [1.360872, 1.838359, 16.843999], [1.373532, 1.82182, 19.919458], [1.76576, 10.470468, 13.723856], [1.760823, 10.490579, 16.843999], [1.767943, 10.455662, 19.950753], [4.432941, 1.058218, 12.174645], [4.443711, 1.102043, 15.289151], [4.44416, 1.09352, 18.396298], [-1.329236, 11.250852, 12.177897], [-1.306422, 11.29487, 15.289151], [-1.303711, 11.276403, 18.385421], [-1.33273, 11.222989, -0.029484], [0.077973, 5.038048, 10.631198], [0.049525, 4.949181, 13.739606], [0.045101, 4.950078, 16.843999], [0.056076, 4.951156, 19.9288], [3.05808, 7.326006, 13.733669], [3.051153, 7.309822, 16.843999], [3.0618, 7.334631, 19.9504]]}}, "run_times": ["r²SCAN relaxation of a strained layer in the DFT code, 2 runs (20 atoms): 39 to 85 s each on 16 vCPUs (AMD EPYC, Intel Xeon).", "r²SCAN bands and permittivity of a strained layer in the DFT code, 2 runs (20 atoms): 100 to 116 s each on 16 vCPUs (AMD EPYC).", "r²SCAN, HSE06, dielectric-dependent hybrid and spin–orbit levels of a strained layer in the DFT code, 2 runs (20 atoms): 102 to 103 s each on 16 vCPUs (AMD EPYC).", "r²SCAN relaxation of the superlattice (140 atoms): 133 s on 16 vCPUs (AMD EPYC)."]}